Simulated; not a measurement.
{"formula": "Hf2V2C3", "space_group": "C2/m", "property": "orbital make-up of the electronic states", "method": {"name": "r²SCAN, with Löwdin's projections of the states", "program": "our DFT code", "known_error": "In our tests on 61 crystals, our DFT code and VASP agreed within 0.05 eV on a centre and 1 point on a share nine times in ten, but another choice of orbitals often changes a share by 10 to 60% of itself, and typically moves a centre by 0.1 eV, or by 0.3 for an early metal's d and 0.7 for a metal's p."}, "notes": ["Our DFT code projects the states on free atoms' orbitals, made orthogonal by Löwdin's method, and our own script averages over energy, so counts and shares are approximate.", "A shell's centre is the mean energy of the middle 80% of its filled states, over all its element's atoms, and its marks are the means around their 10% and 90% points. Its count includes its share of the bonds, so a formally empty shell has one too.", "Energies are from the Fermi level, and states are counted down to −17 eV. A shell may have gaps between its marks, so its centre is a mean and needn't be a level. Weight in a distant band can pull a mark far out, and the centre too.", "Densities of states are of both spins, and are converged to about 5%, except beside narrow peaks and in dips. Those at the Fermi level are averaged over about 0.1 eV, so beside a steep edge they take in its tail.", "The rest of the states lies in shells that aren't named, such as most elements' outer s, or in no orbital, as between the atoms. Most metals' empty p shells aren't projected on, so their neighbours' counts and shares take in part of that weight.", "These states are calculated without spin–orbit coupling, which would split Hf 5d."], "structure": {"cell": {"a": 10.707, "b": 3.151, "c": 5.257, "beta": 107.67}, "sites": [["Hf", "4i", 0.3868, 0, 0.1573], ["V", "4i", 0.1496, 0, 0.3433], ["C", "2a", 0, 0, 0], ["C", "4i", 0.2475, 0, 0.7393]], "relaxed_in": "r²SCAN", "starting_structure": "a calculated one, made by putting other elements into a structure from the Materials Project or the Crystallography Open Database and relaxing it with the learned potential PET-OMat"}, "values": {"filled_shells": {"Hf 5d": {"electrons_per_atom": 2.9, "centre_eV": null, "lower_mark_eV": null, "upper_mark_eV": -0.9}, "V 3d": {"electrons_per_atom": 3.8, "centre_eV": -2.71, "lower_mark_eV": -6.7, "upper_mark_eV": -0.6}, "C 2p": {"electrons_per_atom": 3.3, "centre_eV": -3.93, "lower_mark_eV": -5.8, "upper_mark_eV": -2.4}}, "states_at_the_fermi_level_per_eV_per_atom": 0.37, "mean_states_per_eV_per_atom_in_ranges_from_the_fermi_level": {"−1.5 to 0 eV": 0.4, "−0.3 to 0 eV": 0.27, "0 to 0.3 eV": 0.52, "0 to 1.5 eV": 0.53}, "shares_at_the_fermi_level_percent": {"V 3d": 66, "Hf 5d": 21, "C 2p": 9, "the rest": 4}, "states_at_the_fermi_level_per_eV_per_atom_of_its_element": {"Hf 5d": 0.27, "V 3d": 0.86, "C 2p": 0.074}}, "ground_state": {"method": "r²SCAN", "program": "our DFT code", "energy_above_hull_meV_per_atom": 25, "magnetic_order": "none"}, "notes_on_the_results": {"notes": ["Part of Hf 5d lies far down, among the s bands, which pull its lower mark down to −10.1 eV, and can pull its centre too, which comes out at −3.70 eV, so neither is given as a value.", "Within 1.5 eV of the Fermi level the density of states, per eV and atom and averaged over about 0.1 eV, is highest (0.66) at −1.20 eV. It stays above half of that from −1.88 to −0.53 eV. Within 1.5 eV of the Fermi level it is lowest (0.23) at −0.30 eV."]}, "run_times": {"this_property": ["Our DFT code, r²SCAN single point with density of states (7 atoms, 1,008 k-points, 6,292-point k-mesh for the density of states): 35 s on 16 vCPUs (AMD EPYC)."]}}